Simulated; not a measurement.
{"formula": "TiO(SO4)·H2O", "space_group": "P2_12_12_1", "property": "band gap", "method": {"name": "HSE06, without phonons or spin–orbit coupling, but for the values that name the coupling", "program": "dft"}, "notes": ["HSE06's band edges were sought on its k-mesh, at points where the ground state's bands lie at or near their edges, and where its own levels pointed to a narrower gap. So a place that symmetry doesn't fix is usually taken from those bands, and is only rough.", "Coordinates of k are in the reciprocal axes of the conventional cell."], "structure": {"cell": {"a": 5.1, "b": 8.654, "c": 9.822}, "sites": [["Ti", "4a", 0.2437, 0.2114, 0.3794], ["H", "4a", 0.0727, 0.0752, 0.9502], ["H", "4a", 0.1143, 0.9274, 0.4689], ["S", "4a", 0.2334, 0.5847, 0.3241], ["O", "4a", 0.0342, 0.1374, 0.2108], ["O", "4a", 0.0399, 0.7321, 0.0212], ["O", "4a", 0.0728, 0.337, 0.738], ["O", "4a", 0.2193, 0.3876, 0.9685], ["O", "4a", 0.2348, 0.0226, 0.9256], ["O", "4a", 0.251, 0.5845, 0.7922]], "relaxed_in": "r²SCAN", "starting_structure": "a calculated one from the Materials Project"}, "values": {"band_gap_eV": 4.2, "gap_type": "indirect, but nearly direct", "valence_top_at": "Γ", "conduction_bottom_at": "near k = (0, 0.33, 0)", "least_direct_gap_eV": 4.21, "least_direct_gap_at": "near k = (0, 0.08, 0.25)", "band_gap_with_spin_orbit_eV": 4.19}, "ground_state": {"method": "r²SCAN", "program": "dft", "energy_above_hull_meV_per_atom": 0, "band_gap_eV": 3.06, "magnetic_order": "none"}, "notes_on_the_results": {"notes": ["At their nearest, the two edges' k-points lie 0.24 Å⁻¹ apart.", "The gap with spin–orbit coupling is HSE06's, less the 0.01 eV that the coupling takes from the gap in r²SCAN on this structure."], "on_the_method": {"known_error": "In our tests on 35 oxides of early transition metals to which it gave over 4 eV, HSE06's gap was always wider than the measured one, mostly an edge of absorption, by 1.0 eV on average."}}, "run_times": {"this_property": ["HSE06 single point with band energies (40 atoms, 18 k-points, bands at 7 k-points): 77 s on 16 vCPUs (AMD EPYC).", "r²SCAN+SOC single point with band energies (40 atoms, 24 k-points, with a search for the band edges over many further k-points): 2.4 min on 16 vCPUs (AMD EPYC).", "Together these used 59 vCPU-minutes.", "Of these, the runs added for a study of the band edges with spin–orbit coupling (methods run: r²SCAN+SOC) used 39 vCPU-minutes.", "A calculation may also rest on runs that weren't added for it."]}}